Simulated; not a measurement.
{"what": "the N 1s, Ti 2p, Si 2p and O 1s XPS lines at a defect", "defect": "N in place of O", "place": "2.1 Å from the electrode's outer plane at interface 2", "stack": "amorphous HfO₂ and amorphous SiO₂ between TiN(001) electrodes with 1.7 more O per nm²", "series": ["XPS lines: N in place of O, in a stack of amorphous HfO₂ and amorphous SiO₂ between TiN(001) electrodes with 1.7 more O per nm², by its depth", "XPS lines: Impurities in place of O at interface 2, in a stack of amorphous HfO₂ and amorphous SiO₂ between TiN(001) electrodes with 1.7 more O per nm², by the element"], "model": "The clean cell has 311 atoms and an area of 116 Å², with sides of 10.8 and 10.8 Å. It repeats the electrode and the oxide with no vacuum, so it's a shorted capacitor with two interfaces, whose outer planes of metal are 23.0 Å apart. The amorphous HfO₂ lies at interface 1 and reaches 12.2 Å from it, and the amorphous SiO₂ at interface 2. The electrode is 5 atomic planes of rock-salt TiN(001). It has r²SCAN's lattice. The oxide has 2 O atoms beyond its formula for each interface. So thin a glass lies partly in layers along the electrodes. The clean stack has fields of its own, which a charged defect feels: its bands fall towards the boundary between the oxides from both sides, by about 1.2 eV through the SiO₂. The learned potential PET-MAD melted the oxide and cooled it over 19 ps to its bulk's density, with springs that kept the electrode whole, the silica fully bonded and the layers from mixing. r²SCAN took the lowest of 3 such stacks, tried 56 local disturbances on it (none of the last round lowered it by over 0.06 eV), and relaxed its atoms and period. It is one model, and a real interface has many structures. A barrier comes from a straight line through the oxide's inner potentials, extended towards the metal, though in a glass they can bend. ", "method": "XPS binding energies by ΔSCF in VASP 6.6.1, with plane waves to 420 eV and PAW potentials, in the meta-GGA r²SCAN, the meta-GGA LAK and the GGA PBEsol, each self-consistent. A binding energy is the total energy with one core electron taken from one atom, less the ground state's, with the atoms held. The valence electrons relax about the hole. The hole is spherical and has no spin, and the other core electrons are frozen, so there are no multiplets, spin–orbit splittings, satellites or widths. The structures were relaxed beforehand in our DFT code's r²SCAN. The runs have the one k-point (¼, ¼, 0), 0.2 eV of Gaussian smearing and no spin. The electron goes to the Fermi level, so the cell stays neutral. The hole's periodic images are removed by this study's own model of a Gaussian charge between grounded plates, with the oxide's calculated optical permittivity. The metal's electrons screen the hole, partly on its own atom, whose gain is counted in the bands within about 1 eV of the Fermi level. Holes are made only in the metal and within about 5.5 Å of it, since in so small a cell a further one and its images can pull the oxide's conduction band down to the Fermi level. The defect has the lowest form that a search found near its site, from starts that were built by rule or proposed by learned potentials. It's named as it was built, and its bonds show what it became. Only a few of the added and near atoms have a hole. Most near ones were picked for a bond to an added atom or for the largest change of their potential in our DFT code, so they aren't typical. The Fermi level sets its charge. Its own images are removed by that model too, with the static permittivity and a charge that is fitted to the far atoms' levels. The PAW files are Hf_sv_GW, N, O, Si_GW and Ti_sv. Where mixing didn't settle, a run went on by direct minimisation, and any error from FEXCP is that first try's.", "known_errors": "Against measurements, this study's HSE06 values (r²SCAN's at metals) were off on average by 0.32 eV (28.4%) in 55 shifts of atoms at interfaces or defects (with the right sign in 50 of the 51 of 0.3 eV or more), 0.33 eV (12.1%) in 16 shifts between layers (with the right sign in 16 of the 16 of 0.3 eV or more) and 0.42 eV (42% of a typical shift of 1 eV) in 38 lines counted from another element's or from a metal's Fermi level. Our marks are 25% with nine right signs in ten for each of the first two groups, and 0.5 eV for the third. By those, the first misses. Without GeO₂'s values, whose miss led us to change Ge's PAW file, the first group was 0.29 eV (26.6%) off, and the first misses. 49 more measured values have no calculated one. A measured peak's assignment to a bonding is itself often inferred, and some were measured on another shell, as Ga's and Ge's 3d. Of the shifts in the first two groups, Si's 36 were 0.20 eV (10.8%) off; O's 12 were 0.50 eV (32.1%) off. As a test of the frozen core, HSE06's shifts between gas molecules were set against all-electron ΔSCF in PySCF: N 1s was, on average over 5 shifts, 0.07 eV (2%) off; Ti 2p was, in one shift, 0.29 eV (7%) too large; Si 2p was, on average over 5 shifts, 0.26 eV (12%) too large; O 1s was, on average over 15 shifts, 0.02 eV (1%) off. The oxide's binding energies include this model's interface dipole, and are probably too high: against 18 measurements, such stacks' barriers for electrons in our DFT code's HSE06 were 0.8 eV off on average (25%) with oxidised interfaces and 1.3 eV (42%) with stoichiometric ones, mostly too low. In r²SCAN, in two stacks on Ru, a 4 × 4 mesh of k-points lowered the metal's line by 0.12 to 0.13 eV, which can be most of a metal atom's shift, and six of the oxide's by up to 0.06 eV (6% of a shift of 1 eV). In four stacks, twice the area moved eight of the oxide's lines by −0.07 to +0.12 eV. It raised most those whose hole draws part of an electron into the oxide, as happens where the barrier is low. ", "notes": ["The clean stack has fields of its own, which a charged defect feels: its bands fall towards the boundary between the oxides from both sides, by about 1.2 eV through the SiO₂. "], "conventions": "A shift is positive where the binding energy is higher, and counts from a layer's mean line in the clean stack: N 1s and Ti 2p from that of the electrode, Si 2p from that of the amorphous SiO₂ and O 1s from that of the amorphous HfO₂. A mean line is that of the layer's regular inner atoms, with their mean initial state and the mean screening of up to three of them. In the oxide they are those 3 to 5.5 Å from the metal, which screens them more than it would a thick film, and so unevenly that this zero is uncertain by a few tenths of an eV. A shift's initial-state part is that of the core's Kohn–Sham level in the ground state, and its final-state part is the rest, which comes from how the hole is screened. Each binding energy is calculated as a difference from the same line in a gas, and put on an absolute scale by the measured N 1s at 405.56 eV in NH₃ (as given in Huang, J. Chem. Theory Comput., 20, 7990, 2024), Ti 2p₃/₂ at 465.4 eV in TiCl₄ (as given in Kahk, Faraday Discuss., 236, 364, 2022), Si 2p at 107.3 eV in SiH₄ (as given in Ozaki, arXiv:1607.05544, 2016) and O 1s at 539.9 eV in H₂O (as given in Huang, J. Chem. Theory Comput., 20, 7990, 2024). A shift uses no measured value. Bader charges are our DFT code's, in r²SCAN, without the hole. Atoms keep their numbers in the clean stack. A depth counts from the plane that divides two layers, which an interface's own atoms can lie on either side of. Added atoms follow the last. A change is an atom's binding energy with the defect, less its own in the clean stack. Places in Å count from the defect's centre, with z across the layers.", "mean_lines_of_the_clean_stack": [{"line": "Ti 2p", "layer": "electrode", "inner_atoms": 13, "of_which_a_hole_counts_in_the_mean": 1, "shift_eV": "the zero", "Ti 2p₃/₂ binding energy from the Fermi level, eV": {"r²SCAN": 455.13, "LAK": 455.0, "PBEsol": 455.57}, "standard_deviation_of_their_initial_state_shifts_in_PBEsol_eV": 0.04}, {"line": "N 1s", "layer": "electrode", "inner_atoms": 13, "of_which_a_hole_counts_in_the_mean": 1, "shift_eV": "the zero", "N 1s binding energy from the Fermi level, eV": {"r²SCAN": 397.18, "LAK": 397.12, "PBEsol": 397.4}, "standard_deviation_of_their_initial_state_shifts_in_PBEsol_eV": 0.04}, {"line": "O 1s", "layer": "amorphous HfO₂", "inner_atoms": 14, "of_which_a_hole_counts_in_the_mean": 3, "shift_eV": "the zero", "O 1s binding energy from the Fermi level, eV": {"r²SCAN": 531.36, "LAK": 531.4, "PBEsol": 531.33}, "standard_deviation_of_their_initial_state_shifts_in_PBEsol_eV": 0.29, "part of the line that is screening by the other layers, in the continuum model, eV": -0.28}, {"line": "Si 2p", "layer": "amorphous SiO₂", "inner_atoms": 7, "of_which_a_hole_counts_in_the_mean": 3, "shift_eV": "the zero", "Si 2p binding energy from the Fermi level, eV": {"r²SCAN": 103.44, "LAK": 103.65, "PBEsol": 103.13}, "standard_deviation_of_their_initial_state_shifts_in_PBEsol_eV": 0.3, "part of the line that is screening by the other layers, in the continuum model, eV": -0.77}, {"line": "O 1s", "layer": "amorphous SiO₂", "inner_atoms": 12, "of_which_a_hole_counts_in_the_mean": 3, "shift_eV": {"r²SCAN": 1.3, "LAK": 1.36, "PBEsol": 1.25}, "O 1s binding energy from the Fermi level, eV": {"r²SCAN": 532.67, "LAK": 532.76, "PBEsol": 532.59}, "standard_deviation_of_their_initial_state_shifts_in_PBEsol_eV": 0.3, "part of the line that is screening by the other layers, in the continuum model, eV": -0.7}], "the_same_atoms_in_the_clean_stack": [{"atom": "Ti20", "place": "in the electrode's outer plane at interface 2", "bonds_angstrom": {"O279": 1.826, "N9": 2.086, "N17": 2.117, "N16": 2.153, "N8": 2.175, "N38": 2.328}, "bader_charge": 2.08, "Ti 2p shift, eV": {"r²SCAN": 1.01, "LAK": 1.06, "PBEsol": 0.85}, "parts_of_PBEsol's_shift_eV": {"initial_state": 0.7, "final_state": 0.15}, "Ti 2p₃/₂ binding energy from the Fermi level, eV": {"r²SCAN": 456.14, "LAK": 456.06, "PBEsol": 456.42}}, {"atom": "Si283", "place": "3.5 Å into the amorphous SiO₂ from the electrode's outer plane at interface 2", "bonds_angstrom": {"O279": 1.612, "O266": 1.628, "O255": 1.628, "O306": 1.633}, "bader_charge": 3.35, "Si 2p shift, eV": {"r²SCAN": -0.51, "LAK": -0.52, "PBEsol": -0.48}, "parts_of_PBEsol's_shift_eV": {"initial_state": -0.37, "final_state": -0.11}, "Si 2p binding energy from the Fermi level, eV": {"r²SCAN": 102.93, "LAK": 103.13, "PBEsol": 102.65}, "its_gain_of_electrons_with_the_hole_in_r²SCAN": 0.0}, {"atom": "O255", "place": "4.6 Å into the amorphous SiO₂ from the electrode's outer plane at interface 2", "bonds_angstrom": {"Si289": 1.613, "Si283": 1.628}, "bond_angles_degrees": [151], "bader_charge": -1.68, "O 1s shift, eV": {"r²SCAN": 1.18, "LAK": 1.24, "PBEsol": 1.12}, "parts_of_PBEsol's_shift_eV": {"initial_state": -0.3, "final_state": 1.42}, "O 1s binding energy from the Fermi level, eV": {"r²SCAN": 532.54, "LAK": 532.65, "PBEsol": 532.45}, "its_gain_of_electrons_with_the_hole_in_r²SCAN": 0.0}], "with_the_defect": [{"place": "2.1 Å into the amorphous SiO₂ from the electrode's outer plane at interface 2", "new_bonds_angstrom": {"Ti20–N312": 1.72, "Si283–N312": 1.67}, "atoms_with_a_hole": [{"atom": "N312", "which": "added", "place": "2.1 Å into the amorphous SiO₂ from the electrode's outer plane at interface 2", "bonds_angstrom": {"Si283": 1.668, "Ti20": 1.719}, "bond_angles_degrees": [157], "bader_charge": -1.69, "N 1s shift, eV": {"r²SCAN": -1.95, "LAK": -1.91, "PBEsol": -1.95}, "parts_of_PBEsol's_shift_eV": {"initial_state": -2.44, "final_state": 0.49}, "N 1s binding energy from the Fermi level, eV": {"r²SCAN": 395.23, "LAK": 395.2, "PBEsol": 395.45}, "its_gain_of_electrons_with_the_hole_in_r²SCAN": -0.01}, {"atom": "Ti20", "which": "bonded to the added N", "place": "0.4 Å outside the electrode's outer plane at interface 2", "bonds_angstrom": {"N312": 1.719, "N9": 2.136, "N17": 2.164, "N16": 2.211, "N8": 2.222, "N38": 2.535}, "bader_charge": 1.98, "Ti 2p shift, eV": {"r²SCAN": 0.25, "LAK": 0.32, "PBEsol": 0.08}, "parts_of_PBEsol's_shift_eV": {"initial_state": -0.63, "final_state": 0.71}, "Ti 2p₃/₂ binding energy from the Fermi level, eV": {"r²SCAN": 455.38, "LAK": 455.32, "PBEsol": 455.66}, "change_eV": {"r²SCAN": -0.76, "LAK": -0.74, "PBEsol": -0.77}, "parts_of_PBEsol's_change_eV": {"initial_state": -1.33, "final_state": 0.56}}, {"atom": "Si283", "which": "bonded to the added N", "place": "3.6 Å into the amorphous SiO₂ from the electrode's outer plane at interface 2", "bonds_angstrom": {"O266": 1.643, "O255": 1.646, "O306": 1.648, "N312": 1.668}, "bader_charge": 3.31, "Si 2p shift, eV": {"r²SCAN": -1.42, "LAK": -1.47, "PBEsol": -1.31}, "parts_of_PBEsol's_shift_eV": {"initial_state": -0.94, "final_state": -0.37}, "Si 2p binding energy from the Fermi level, eV": {"r²SCAN": 102.02, "LAK": 102.18, "PBEsol": 101.83}, "its_gain_of_electrons_with_the_hole_in_r²SCAN": 0.0, "change_eV": {"r²SCAN": -0.91, "LAK": -0.95, "PBEsol": -0.83}, "parts_of_PBEsol's_change_eV": {"initial_state": -0.57, "final_state": -0.26}}, {"atom": "O255", "which": "2.7 Å from the defect's centre", "place": "4.7 Å into the amorphous SiO₂ from the electrode's outer plane at interface 2", "bonds_angstrom": {"Si289": 1.612, "Si283": 1.646}, "bond_angles_degrees": [144], "bader_charge": -1.68, "O 1s shift, eV": {"r²SCAN": 0.77, "LAK": 0.82, "PBEsol": 0.76}, "parts_of_PBEsol's_shift_eV": {"initial_state": -0.51, "final_state": 1.27}, "O 1s binding energy from the Fermi level, eV": {"r²SCAN": 532.13, "LAK": 532.22, "PBEsol": 532.09}, "its_gain_of_electrons_with_the_hole_in_r²SCAN": 0.0, "change_eV": {"r²SCAN": -0.41, "LAK": -0.42, "PBEsol": -0.36}, "parts_of_PBEsol's_change_eV": {"initial_state": -0.22, "final_state": -0.14}}], "near_atoms_angstrom": {"N312": [0.0, 0.0, 0.0], "Si283": [0.54, 0.36, -1.53], "Ti20": [0.08, -0.17, 1.71], "O255": [-0.13, -0.68, -2.62], "O266": [2.16, 0.09, -1.67], "O306": [0.24, 1.93, -1.94], "N9": [-0.3, 1.87, 2.2], "N17": [-1.99, -0.61, 2.16], "N8": [2.23, 0.25, 2.09], "N16": [0.51, -2.3, 2.13], "O303": [-1.83, -2.7, 0.17], "O296": [1.77, 2.75, -0.02], "O310": [2.66, -1.9, 0.06], "Si260": [0.51, 3.21, -0.95], "Ti13": [1.83, 2.34, 1.79], "Si261": [2.87, -1.34, -1.42], "Ti21": [-2.4, 1.43, 2.25]}, "PBEsol's initial-state changes of the near atoms' lines, with no hole, eV": {"Si283 2p": -0.57, "Ti20 2p": -1.33, "O255 1s": -0.22, "O266 1s": -0.23, "O306 1s": -0.22, "N9 1s": -0.13, "N17 1s": -0.15, "N8 1s": -0.12, "N16 1s": -0.12, "O303 1s": -0.03, "O296 1s": 0.02, "O310 1s": 0.01, "Si260 2p": -0.03, "Ti13 2p": 0.04, "Si261 2p": -0.09, "Ti21 2p": 0.01}}], "agreement_of_the_functionals_on_the_changes": {"margin": 0.1, "all methods": {"on_each_atom's_sign": {"agree": 3, "disagree": 0}, "on_each_pair's_order": {"agree": 2, "disagree": 0, "too_close_to_tell": 1}}, "LAK against r²SCAN": {"on_each_atom's_sign": {"agree": 3, "disagree": 0}, "on_each_pair's_order": {"agree": 3, "disagree": 0}, "mean_difference": -0.01, "mean_absolute_difference_as_percent_of_the_mean_size": 3.4, "mean_absolute_difference_in_changes_between_atoms_as_percent_of_their_mean_size": 12.0}, "PBEsol against r²SCAN": {"on_each_atom's_sign": {"agree": 3, "disagree": 0}, "on_each_pair's_order": {"agree": 2, "disagree": 0, "too_close_to_tell": 1}, "mean_difference": 0.04, "mean_absolute_difference_as_percent_of_the_mean_size": 6.7, "mean_absolute_difference_in_changes_between_atoms_as_percent_of_their_mean_size": 18.0}}, "median minutes for one hole on 32 CPUs, with each functional starting from the last one's orbitals": {"PBEsol": 22.7, "r²SCAN": 11.9, "LAK": 12.6}, "run_times": ["single points of the ground state in VASP, in PBEsol, then r²SCAN, then LAK, 2 runs (311 atoms): 2,135 to 4,368 s each on 32 vCPUs (AMD EPYC).", "single points with a core hole in VASP, in PBEsol, then r²SCAN, then LAK, 17 runs (311 atoms): 1,537 to 6,533 s each on 32 vCPUs (AMD EPYC, Intel Xeon)."]}